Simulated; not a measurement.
{"material": "amorphous Zr₀.₆Nb₀.₄O₂.₂ on GaN", "family": "amorphous insulators on GaN and silicon carbide", "design": {"channel": "GaN", "host": "Zr", "guest": "Nb", "share": 0.4, "nitrogen": 0}, "what": "one periodic stack of amorphous Zr₀.₆Nb₀.₄O₂.₂ and GaN(0001), with two interfaces", "formula": "Ga120Nb14Zr21H18N120O86", "method": "Quenched from the melt with the learned potential PET-MAD, and partly relaxed in r²SCAN with the channel's inner planes held. The barriers use this stack's line-up, HSE06 edges for the channel, and dielectric-dependent PBE0 edges for the vibrating glass. The channel is two mirrored halves, whose backs are capped with hydrogen and face each other across a gap.", "check_against_measurements": {"summary": "Barriers for holes were compared with 18 photoemission values from three groups, mostly of simple oxides on GaN. A change of insulator within one group's values was 0.63 eV off, against 1.03 eV for predicting no change, but among the metal oxides alone it was hardly better than predicting no change. Barriers for electrons failed the same check (1.6 eV off, no better than no change), and oxynitrides, the interface's own dipole and the other properties are unchecked.", "properties": {"barrier for holes": {"bar": "missed, with an error in a change of 0.63 eV, where 0.5 was allowed and predicting no change gives 1.03", "least_change_taken_as_resolved": "0.65 eV"}}, "failed": {"barrier for electrons": "an error in a change of 1.63 eV, against a bar of 0.50 and 1.60 for predicting no change"}}, "known_limit": "Against 12 measured cases on GaN and SiC, ten of this method's conduction edges were within about 0.8 eV, as often high as low. MgO's was about 3 eV too low, and that of an oxide of Al and Ti 1.5 eV too high. So a change in the barrier for electrons between insulators was no better than predicting none.", "caveats": ["By our own rule, a cell is partly crystallised if its cations' strongest Bragg peak is over half a perfect crystal's. Glassy ones have 0.15 to 0.4 of it, and some lie between.", "The hybrid's gaps of these glasses can miss those of real films by about 2 eV either way. Silica's is 9.9 eV against a measured 8.9 (Afanas'ev and Stesmans, 2000), and MgO's barriers on GaN are 2.3 eV for holes and 0.1 for electrons, against a measured 1.2 and 2.8 (Supardan and colleagues, 2019)."], "against_photoemission": "This very pair wasn't compared. In the check's ZrO₂ on GaN, the insulator's conduction edge over the channel's valence edge is 0.32 eV below one group's measured value, and the barrier for holes is 0.75 eV above one group's measured value. This design may miss by another amount.", "quench_ps": 14.1, "partly_crystallised": false, "strongest_bragg_peak_of_the_cations": 0.351, "barriers_ev": {"electrons": 0.95, "holes": 1.147}, "r2scan_gap_at_one_k_point_ev": 2.282, "largest_force_left_ev_angstrom": 0.074, "structure_from_learned_potential": {"lattice_angstrom": [[9.567, 5.524, 0.0], [-9.567, 5.524, 0.0], [0.0, 0.0, 47.064]], "sites_fractional": [["Ga", 0.0007, 0.5032, 0.5959], ["Ga", 0.1705, 0.8364, 0.5897], ["Ga", 0.0015, 0.006, 0.5967], ["Ga", 0.1654, 0.3399, 0.5945], ["Ga", 0.3441, 0.6684, 0.5977], ["Ga", 0.3355, 0.1744, 0.596], ["Ga", 0.5036, 0.4996, 0.5956], ["Ga", 0.6708, 0.8406, 0.5974], ["Ga", 0.5062, 0.0053, 0.596], ["Ga", 0.6695, 0.3359, 0.5945], ["Ga", 0.8339, 0.6678, 0.5973], ["Ga", 0.8374, 0.1753, 0.5963], ["N", 0.1757, 0.6706, 0.5837], ["N", 0.3369, 0.0053, 0.5831], ["N", 0.1653, 0.1698, 0.5819], ["N", 0.3375, 0.502, 0.5823], ["N", 0.5032, 0.8359, 0.5828], ["N", 0.5023, 0.335, 0.5814], ["N", 0.6696, 0.6723, 0.5833], ["N", 0.8363, 0.0057, 0.5828], ["N", 0.6698, 0.1706, 0.5815], ["N", 0.8368, 0.5068, 0.5818], ["N", 0.0018, 0.8367, 0.5835], ["N", 0.0, 0.3389, 0.581], ["Ga", 0.1681, 0.6652, 0.5409], ["Ga", 0.336, 0.0027, 0.5406], ["Ga", 0.1662, 0.1669, 0.541], ["Ga", 0.334, 0.5002, 0.541], ["Ga", 0.5007, 0.8332, 0.5415], ["Ga", 0.5005, 0.3338, 0.5406], ["Ga", 0.667, 0.6677, 0.5416], ["Ga", 0.8334, 0.0009, 0.5414], ["Ga", 0.6677, 0.1674, 0.5408], ["Ga", 0.8338, 0.501, 0.5409], ["Ga", 0.9982, 0.8336, 0.5407], ["Ga", 0.9994, 0.3333, 0.5405], ["N", 0.0, 0.5, 0.5274], ["N", 0.1667, 0.8333, 0.5274], ["N", 0.0, 0.0, 0.5274], ["N", 0.1667, 0.3333, 0.5274], ["N", 0.3333, 0.6667, 0.5274], ["N", 0.3333, 0.1667, 0.5274], ["N", 0.5, 0.5, 0.5274], ["N", 0.6667, 0.8333, 0.5274], ["N", 0.5, 0.0, 0.5274], ["N", 0.6667, 0.3333, 0.5274], ["N", 0.8333, 0.6667, 0.5274], ["N", 0.8333, 0.1667, 0.5274], ["Ga", 0.0, 0.5, 0.4858], ["Ga", 0.1667, 0.8333, 0.4858], ["Ga", 0.0, 0.0, 0.4858], ["Ga", 0.1667, 0.3333, 0.4858], ["Ga", 0.3333, 0.6667, 0.4858], ["Ga", 0.3333, 0.1667, 0.4858], ["Ga", 0.5, 0.5, 0.4858], ["Ga", 0.6667, 0.8333, 0.4858], ["Ga", 0.5, 0.0, 0.4858], ["Ga", 0.6667, 0.3333, 0.4858], ["Ga", 0.8333, 0.6667, 0.4858], ["Ga", 0.8333, 0.1667, 0.4858], ["N", 0.1667, 0.6667, 0.4722], ["N", 0.3333, 1.0, 0.4722], ["N", 0.1667, 0.1667, 0.4722], ["N", 0.3333, 0.5, 0.4722], ["N", 0.5, 0.8333, 0.4722], ["N", 0.5, 0.3333, 0.4722], ["N", 0.6667, 0.6667, 0.4722], ["N", 0.8333, 1.0, 0.4722], ["N", 0.6667, 0.1667, 0.4722], ["N", 0.8333, 0.5, 0.4722], ["N", 0.0, 0.8333, 0.4722], ["N", 1.0, 0.3333, 0.4722], ["Ga", 0.1667, 0.6667, 0.4306], ["Ga", 0.3333, 1.0, 0.4306], ["Ga", 0.1667, 0.1667, 0.4306], ["Ga", 0.3333, 0.5, 0.4306], ["Ga", 0.5, 0.8333, 0.4306], ["Ga", 0.5, 0.3333, 0.4306], ["Ga", 0.6667, 0.6667, 0.4306], ["Ga", 0.8333, 1.0, 0.4306], ["Ga", 0.6667, 0.1667, 0.4306], ["Ga", 0.8333, 0.5, 0.4306], ["Ga", 0.0, 0.8333, 0.4306], ["Ga", 1.0, 0.3333, 0.4306], ["N", 0.0, 0.5, 0.417], ["N", 0.1667, 0.8333, 0.417], ["N", 0.0, 0.0, 0.417], ["N", 0.1667, 0.3333, 0.417], ["N", 0.3333, 0.6667, 0.417], ["N", 0.3333, 0.1667, 0.417], ["N", 0.5, 0.5, 0.417], ["N", 0.6667, 0.8333, 0.417], ["N", 0.5, 0.0, 0.417], ["N", 0.6667, 0.3333, 0.417], ["N", 0.8333, 0.6667, 0.417], ["N", 0.8333, 0.1667, 0.417], ["Ga", 0.0, 0.5, 0.3754], ["Ga", 0.1667, 0.8333, 0.3754], ["Ga", 0.0, 0.0, 0.3754], ["Ga", 0.1667, 0.3333, 0.3754], ["Ga", 0.3333, 0.6667, 0.3754], ["Ga", 0.3333, 0.1667, 0.3754], ["Ga", 0.5, 0.5, 0.3754], ["Ga", 0.6667, 0.8333, 0.3754], ["Ga", 0.5, 0.0, 0.3754], ["Ga", 0.6667, 0.3333, 0.3754], ["Ga", 0.8333, 0.6667, 0.3754], ["Ga", 0.8333, 0.1667, 0.3754], ["N", 0.1667, 0.6667, 0.3618], ["N", 0.3333, 1.0, 0.3618], ["N", 0.1667, 0.1667, 0.3618], ["N", 0.3333, 0.5, 0.3618], ["N", 0.5, 0.8333, 0.3618], ["N", 0.5, 0.3333, 0.3618], ["N", 0.6667, 0.6667, 0.3618], ["N", 0.8333, 1.0, 0.3618], ["N", 0.6667, 0.1667, 0.3618], ["N", 0.8333, 0.5, 0.3618], ["N", 0.0, 0.8333, 0.3618], ["N", 1.0, 0.3333, 0.3618], ["H", 0.3333, 1.0, 0.3402], ["H", 0.1667, 0.1667, 0.3402], ["H", 0.3333, 0.5, 0.3402], ["H", 0.5, 0.8333, 0.3402], ["H", 0.6667, 0.6667, 0.3402], ["H", 0.6667, 0.1667, 0.3402], ["H", 0.8333, 0.5, 0.3402], ["H", 0.0, 0.8333, 0.3402], ["H", 1.0, 0.3333, 0.3402], ["Ga", 1.0, 0.5074, 0.0003], ["Ga", 0.1681, 0.8412, 0.0018], ["Ga", 0.9988, 0.0032, 0.9968], ["Ga", 0.1684, 0.34, 0.0008], ["Ga", 0.3337, 0.6732, 0.9999], ["Ga", 0.3357, 0.1755, 0.0039], ["Ga", 0.5011, 0.5074, 0.998], ["Ga", 0.6665, 0.8387, 0.0004], ["Ga", 0.5009, 0.0094, 0.0011], ["Ga", 0.6699, 0.3415, 0.9998], ["Ga", 0.8298, 0.6727, 0.9998], ["Ga", 0.8321, 0.1709, 0.9993], ["N", 0.1665, 0.6731, 0.014], ["N", 0.3357, 0.0073, 0.0155], ["N", 0.1626, 0.1693, 0.0135], ["N", 0.3362, 0.507, 0.0137], ["N", 0.4994, 0.8412, 0.0132], ["N", 0.5059, 0.3444, 0.014], ["N", 0.664, 0.6702, 0.014], ["N", 0.835, 0.0063, 0.0127], ["N", 0.6687, 0.1739, 0.014], ["N", 0.8347, 0.5078, 0.0137], ["N", 0.9979, 0.8381, 0.0129], ["N", 0.9989, 0.3379, 0.0128], ["Ga", 0.1668, 0.6674, 0.0552], ["Ga", 0.3341, 0.0006, 0.0561], ["Ga", 0.1647, 0.1661, 0.055], ["Ga", 0.3347, 0.5011, 0.0549], ["Ga", 0.5, 0.8342, 0.0549], ["Ga", 0.5022, 0.3362, 0.0552], ["Ga", 0.6659, 0.6662, 0.055], ["Ga", 0.8342, 0.001, 0.0544], ["Ga", 0.6673, 0.1678, 0.0552], ["Ga", 0.8337, 0.5011, 0.055], ["Ga", 0.9991, 0.834, 0.0546], ["Ga", 0.9997, 0.3337, 0.0548], ["N", 0.0, 0.5, 0.0688], ["N", 0.1667, 0.8333, 0.0688], ["N", 0.0, 0.0, 0.0688], ["N", 0.1667, 0.3333, 0.0688], ["N", 0.3333, 0.6667, 0.0688], ["N", 0.3333, 0.1667, 0.0688], ["N", 0.5, 0.5, 0.0688], ["N", 0.6667, 0.8333, 0.0688], ["N", 0.5, 0.0, 0.0688], ["N", 0.6667, 0.3333, 0.0688], ["N", 0.8333, 0.6667, 0.0688], ["N", 0.8333, 0.1667, 0.0688], ["Ga", 0.0, 0.5, 0.1104], ["Ga", 0.1667, 0.8333, 0.1104], ["Ga", 0.0, 0.0, 0.1104], ["Ga", 0.1667, 0.3333, 0.1104], ["Ga", 0.3333, 0.6667, 0.1104], ["Ga", 0.3333, 0.1667, 0.1104], ["Ga", 0.5, 0.5, 0.1104], ["Ga", 0.6667, 0.8333, 0.1104], ["Ga", 0.5, 0.0, 0.1104], ["Ga", 0.6667, 0.3333, 0.1104], ["Ga", 0.8333, 0.6667, 0.1104], ["Ga", 0.8333, 0.1667, 0.1104], ["N", 0.1667, 0.6667, 0.124], ["N", 0.3333, 1.0, 0.124], ["N", 0.1667, 0.1667, 0.124], ["N", 0.3333, 0.5, 0.124], ["N", 0.5, 0.8333, 0.124], ["N", 0.5, 0.3333, 0.124], ["N", 0.6667, 0.6667, 0.124], ["N", 0.8333, 1.0, 0.124], ["N", 0.6667, 0.1667, 0.124], ["N", 0.8333, 0.5, 0.124], ["N", 0.0, 0.8333, 0.124], ["N", 1.0, 0.3333, 0.124], ["Ga", 0.1667, 0.6667, 0.1656], ["Ga", 0.3333, 1.0, 0.1656], ["Ga", 0.1667, 0.1667, 0.1656], ["Ga", 0.3333, 0.5, 0.1656], ["Ga", 0.5, 0.8333, 0.1656], ["Ga", 0.5, 0.3333, 0.1656], ["Ga", 0.6667, 0.6667, 0.1656], ["Ga", 0.8333, 1.0, 0.1656], ["Ga", 0.6667, 0.1667, 0.1656], ["Ga", 0.8333, 0.5, 0.1656], ["Ga", 0.0, 0.8333, 0.1656], ["Ga", 1.0, 0.3333, 0.1656], ["N", 0.0, 0.5, 0.1792], ["N", 0.1667, 0.8333, 0.1792], ["N", 0.0, 0.0, 0.1792], ["N", 0.1667, 0.3333, 0.1792], ["N", 0.3333, 0.6667, 0.1792], ["N", 0.3333, 0.1667, 0.1792], ["N", 0.5, 0.5, 0.1792], ["N", 0.6667, 0.8333, 0.1792], ["N", 0.5, 0.0, 0.1792], ["N", 0.6667, 0.3333, 0.1792], ["N", 0.8333, 0.6667, 0.1792], ["N", 0.8333, 0.1667, 0.1792], ["Ga", 0.0, 0.5, 0.2207], ["Ga", 0.1667, 0.8333, 0.2207], ["Ga", 0.0, 0.0, 0.2207], ["Ga", 0.1667, 0.3333, 0.2207], ["Ga", 0.3333, 0.6667, 0.2207], ["Ga", 0.3333, 0.1667, 0.2207], ["Ga", 0.5, 0.5, 0.2207], ["Ga", 0.6667, 0.8333, 0.2207], ["Ga", 0.5, 0.0, 0.2207], ["Ga", 0.6667, 0.3333, 0.2207], ["Ga", 0.8333, 0.6667, 0.2207], ["Ga", 0.8333, 0.1667, 0.2207], ["N", 0.1667, 0.6667, 0.2343], ["N", 0.3333, 1.0, 0.2343], ["N", 0.1667, 0.1667, 0.2343], ["N", 0.3333, 0.5, 0.2343], ["N", 0.5, 0.8333, 0.2343], ["N", 0.5, 0.3333, 0.2343], ["N", 0.6667, 0.6667, 0.2343], ["N", 0.8333, 1.0, 0.2343], ["N", 0.6667, 0.1667, 0.2343], ["N", 0.8333, 0.5, 0.2343], ["N", 0.0, 0.8333, 0.2343], ["N", 1.0, 0.3333, 0.2343], ["H", 0.3333, 1.0, 0.256], ["H", 0.1667, 0.1667, 0.256], ["H", 0.3333, 0.5, 0.256], ["H", 0.5, 0.8333, 0.256], ["H", 0.6667, 0.6667, 0.256], ["H", 0.6667, 0.1667, 0.256], ["H", 0.8333, 0.5, 0.256], ["H", 0.0, 0.8333, 0.256], ["H", 1.0, 0.3333, 0.256], ["O", 0.2242, 0.1315, 0.6903], ["Zr", 0.843, 0.8437, 0.6629], ["O", 0.5512, 0.1407, 0.797], ["O", 0.2591, 0.674, 0.9026], ["O", 0.1016, 0.4262, 0.7928], ["O", 0.3939, 0.4186, 0.7325], ["O", 0.2205, 0.1053, 0.9212], ["O", 0.1429, 0.3448, 0.633], ["O", 0.6998, 0.871, 0.6366], ["O", 0.8895, 0.0021, 0.8451], ["O", 0.8951, 0.3175, 0.7376], ["O", 0.6057, 0.9069, 0.7954], ["O", 0.8031, 0.2352, 0.7892], ["Nb", 0.6677, 0.1775, 0.9369], ["O", 0.0008, 0.7653, 0.9177], ["Zr", 0.9979, 0.9538, 0.9181], ["O", 0.2974, 0.6411, 0.7466], ["O", 0.6811, 0.4583, 0.7431], ["Zr", 0.5697, 0.3411, 0.8876], ["O", 0.246, 0.0029, 0.8243], ["O", 0.352, 0.2055, 0.9654], ["Zr", 0.6587, 0.7046, 0.9323], ["O", 0.5113, 0.2208, 0.8499], ["O", 0.6779, 0.3567, 0.6326], ["Zr", 0.2425, 0.4795, 0.7194], ["Zr", 0.4327, 0.0152, 0.8333], ["Zr", 0.7041, 0.4894, 0.6607], ["O", 0.6562, 0.8165, 0.9627], ["O", 0.5307, 0.0092, 0.6336], ["O", 0.0004, 0.5188, 0.9608], ["O", 0.2468, 0.8602, 0.7131], ["Nb", 0.1238, 0.5467, 0.8252], ["Nb", 0.1924, 0.3056, 0.8763], ["O", 0.681, 0.5328, 0.9106], ["Nb", 0.6393, 0.0668, 0.7724], ["O", 0.1208, 0.4977, 0.6922], ["O", 0.7958, 0.7405, 0.7677], ["Zr", 0.1599, 0.854, 0.7933], ["O", 0.0008, 0.0065, 0.6369], ["Nb", 0.4613, 0.5843, 0.663], ["O", 0.3373, 0.8661, 0.8629], ["Zr", 0.7039, 0.304, 0.8231], ["O", 0.797, 0.1674, 0.9597], ["Nb", 0.9116, 0.4102, 0.8752], ["O", 0.3284, 0.9166, 0.9131], ["O", 0.2007, 0.2099, 0.8421], ["O", 0.489, 0.5019, 0.9572], ["Zr", 0.7545, 0.0298, 0.8692], ["O", 0.5664, 0.8531, 0.865], ["Zr", 0.4311, 0.7313, 0.7832], ["O", 0.8812, 0.2347, 0.8829], ["Zr", 0.3272, 0.337, 0.9382], ["O", 0.5228, 0.4985, 0.6349], ["O", 0.5639, 0.3357, 0.6928], ["Zr", 0.74, 0.3328, 0.7196], ["O", 0.3499, 0.8754, 0.7954], ["O", 0.7017, 0.3537, 0.9606], ["O", 0.1851, 0.3631, 0.9618], ["O", 0.0804, 0.9137, 0.8714], ["Nb", 0.3964, 0.8208, 0.7149], ["O", 0.7975, 0.8741, 0.9068], ["O", 0.6659, 0.1108, 0.844], ["O", 0.0048, 0.5115, 0.6339], ["Zr", 0.9713, 0.3789, 0.6639], ["Nb", 0.4532, 0.8324, 0.896], ["O", 0.8387, 0.1914, 0.6353], ["Nb", 0.984, 0.2686, 0.7733], ["O", 0.3922, 0.6544, 0.6356], ["O", 0.7967, 0.9667, 0.6875], ["O", 0.2029, 0.9003, 0.9644], ["O", 0.0944, 0.8951, 0.756], ["O", 0.684, 0.4657, 0.8031], ["Zr", 0.139, 0.7614, 0.8891], ["O", 0.1354, 0.4232, 0.8586], ["O", 0.9999, 0.898, 0.8074], ["Zr", 0.9043, 0.1413, 0.7137], ["O", 0.5053, 0.0587, 0.9617], ["Zr", 0.9335, 0.9508, 0.7688], ["O", 0.0043, 0.5384, 0.9074], ["O", 0.8418, 0.4629, 0.6844], ["O", 0.0594, 0.6183, 0.8572], ["O", 0.3853, 0.3504, 0.891], ["O", 0.5123, 0.5988, 0.7791], ["Nb", 0.3252, 0.0388, 0.9403], ["O", 0.6518, 0.6546, 0.6772], ["O", 0.3082, 0.6673, 0.9617], ["O", 0.801, 0.6575, 0.9606], ["O", 0.0376, 0.2343, 0.6825], ["Nb", 0.1443, 0.9641, 0.716], ["O", 0.0076, 0.8627, 0.6889], ["Nb", 0.3913, 0.2807, 0.7111], ["O", 0.3127, 0.1906, 0.6332], ["O", 0.7815, 0.2038, 0.6889], ["O", 0.9891, 0.9941, 0.9579], ["O", 0.6134, 0.1502, 0.7397], ["O", 0.213, 0.4056, 0.9121], ["Zr", 0.8415, 0.5343, 0.9352], ["O", 0.0069, 0.0254, 0.7294], ["O", 0.5, 0.2001, 0.9187], ["O", 0.0181, 0.1365, 0.7907], ["Zr", 0.1685, 0.5336, 0.9371], ["O", 0.5192, 0.9457, 0.6904], ["O", 0.4989, 0.7086, 0.9126], ["Zr", 0.1641, 0.1997, 0.6538], ["O", 0.0723, 0.6531, 0.8016], ["O", 0.7575, 0.3379, 0.9097], ["Nb", 0.0662, 0.016, 0.8414], ["O", 0.1, 0.2947, 0.7401], ["O", 0.8143, 0.0541, 0.7552], ["Nb", 0.6571, 0.5572, 0.7729], ["O", 0.6183, 0.0225, 0.9084], ["O", 0.9139, 0.3841, 0.8333], ["O", 0.7532, 0.4242, 0.8618], ["O", 0.8308, 0.6777, 0.637], ["O", 0.3328, 0.1307, 0.7348], ["O", 0.4072, 0.667, 0.6963], ["O", 0.3334, 0.4043, 0.6797], ["Zr", 0.6792, 0.0334, 0.6589], ["O", 0.5064, 0.8857, 0.7478], ["O", 0.0519, 0.1371, 0.8894], ["O", 0.3134, 0.6387, 0.8189]]}, "structure_after_r2scan": {"lattice_angstrom": [[9.567, 5.524, 0.0], [-9.567, 5.524, 0.0], [0.0, 0.0, 47.064]], "sites_fractional": [["Ga", 0.9984, 0.4975, 0.5963], ["Ga", 0.169, 0.8324, 0.5902], ["Ga", 0.9983, 0.9992, 0.5967], ["Ga", 0.1626, 0.3339, 0.5949], ["Ga", 0.3425, 0.663, 0.598], ["Ga", 0.3332, 0.169, 0.5963], ["Ga", 0.5011, 0.4942, 0.5954], ["Ga", 0.6684, 0.8343, 0.5971], ["Ga", 0.5039, 0.9999, 0.5962], ["Ga", 0.667, 0.3301, 0.5945], ["Ga", 0.8312, 0.6612, 0.5973], ["Ga", 0.8347, 0.1689, 0.5966], ["N", 0.1734, 0.6658, 0.5841], ["N", 0.3354, 0.0009, 0.583], ["N", 0.1629, 0.1644, 0.5821], ["N", 0.3348, 0.4966, 0.5824], ["N", 0.501, 0.8306, 0.5828], ["N", 0.4999, 0.3298, 0.5814], ["N", 0.6675, 0.6666, 0.5832], ["N", 0.8341, 0.0003, 0.5828], ["N", 0.6679, 0.1651, 0.5816], ["N", 0.8347, 0.5012, 0.582], ["N", 0.9994, 0.8307, 0.5835], ["N", 0.9977, 0.3336, 0.5813], ["Ga", 0.1679, 0.6645, 0.5411], ["Ga", 0.3357, 0.0022, 0.5407], ["Ga", 0.1658, 0.1665, 0.5411], ["Ga", 0.3336, 0.4995, 0.5411], ["Ga", 0.5004, 0.8327, 0.5415], ["Ga", 0.5001, 0.3331, 0.5407], ["Ga", 0.6667, 0.667, 0.5416], ["Ga", 0.8332, 0.0005, 0.5414], ["Ga", 0.6675, 0.1667, 0.5409], ["Ga", 0.8335, 0.5004, 0.541], ["Ga", 0.998, 0.8331, 0.5408], ["Ga", 0.999, 0.3326, 0.5407], ["N", 0.0, 0.5, 0.5274], ["N", 0.1667, 0.8333, 0.5274], ["N", 0.0, 0.0, 0.5274], ["N", 0.1667, 0.3333, 0.5274], ["N", 0.3333, 0.6667, 0.5274], ["N", 0.3333, 0.1667, 0.5274], ["N", 0.5, 0.5, 0.5274], ["N", 0.6667, 0.8333, 0.5274], ["N", 0.5, 0.0, 0.5274], ["N", 0.6667, 0.3333, 0.5274], ["N", 0.8333, 0.6667, 0.5274], ["N", 0.8333, 0.1667, 0.5274], ["Ga", 0.0, 0.5, 0.4858], ["Ga", 0.1667, 0.8333, 0.4858], ["Ga", 0.0, 0.0, 0.4858], ["Ga", 0.1667, 0.3333, 0.4858], ["Ga", 0.3333, 0.6667, 0.4858], ["Ga", 0.3333, 0.1667, 0.4858], ["Ga", 0.5, 0.5, 0.4858], ["Ga", 0.6667, 0.8333, 0.4858], ["Ga", 0.5, 0.0, 0.4858], ["Ga", 0.6667, 0.3333, 0.4858], ["Ga", 0.8333, 0.6667, 0.4858], ["Ga", 0.8333, 0.1667, 0.4858], ["N", 0.1667, 0.6667, 0.4722], ["N", 0.3333, 1.0, 0.4722], ["N", 0.1667, 0.1667, 0.4722], ["N", 0.3333, 0.5, 0.4722], ["N", 0.5, 0.8333, 0.4722], ["N", 0.5, 0.3333, 0.4722], ["N", 0.6667, 0.6667, 0.4722], ["N", 0.8333, 1.0, 0.4722], ["N", 0.6667, 0.1667, 0.4722], ["N", 0.8333, 0.5, 0.4722], ["N", 0.0, 0.8333, 0.4722], ["N", 1.0, 0.3333, 0.4722], ["Ga", 0.1667, 0.6667, 0.4306], ["Ga", 0.3333, 1.0, 0.4306], ["Ga", 0.1667, 0.1667, 0.4306], ["Ga", 0.3333, 0.5, 0.4306], ["Ga", 0.5, 0.8333, 0.4306], ["Ga", 0.5, 0.3333, 0.4306], ["Ga", 0.6667, 0.6667, 0.4306], ["Ga", 0.8333, 1.0, 0.4306], ["Ga", 0.6667, 0.1667, 0.4306], ["Ga", 0.8333, 0.5, 0.4306], ["Ga", 0.0, 0.8333, 0.4306], ["Ga", 1.0, 0.3333, 0.4306], ["N", 0.0, 0.5, 0.417], ["N", 0.1667, 0.8333, 0.417], ["N", 0.0, 0.0, 0.417], ["N", 0.1667, 0.3333, 0.417], ["N", 0.3333, 0.6667, 0.417], ["N", 0.3333, 0.1667, 0.417], ["N", 0.5, 0.5, 0.417], ["N", 0.6667, 0.8333, 0.417], ["N", 0.5, 0.0, 0.417], ["N", 0.6667, 0.3333, 0.417], ["N", 0.8333, 0.6667, 0.417], ["N", 0.8333, 0.1667, 0.417], ["Ga", 0.0, 0.5, 0.3754], ["Ga", 0.1667, 0.8333, 0.3754], ["Ga", 0.0, 0.0, 0.3754], ["Ga", 0.1667, 0.3333, 0.3754], ["Ga", 0.3333, 0.6667, 0.3754], ["Ga", 0.3333, 0.1667, 0.3754], ["Ga", 0.5, 0.5, 0.3754], ["Ga", 0.6667, 0.8333, 0.3754], ["Ga", 0.5, 0.0, 0.3754], ["Ga", 0.6667, 0.3333, 0.3754], ["Ga", 0.8333, 0.6667, 0.3754], ["Ga", 0.8333, 0.1667, 0.3754], ["N", 0.1667, 0.6667, 0.3618], ["N", 0.3333, 1.0, 0.3618], ["N", 0.1667, 0.1667, 0.3618], ["N", 0.3333, 0.5, 0.3618], ["N", 0.5, 0.8333, 0.3618], ["N", 0.5, 0.3333, 0.3618], ["N", 0.6667, 0.6667, 0.3618], ["N", 0.8333, 1.0, 0.3618], ["N", 0.6667, 0.1667, 0.3618], ["N", 0.8333, 0.5, 0.3618], ["N", 0.0, 0.8333, 0.3618], ["N", 1.0, 0.3333, 0.3618], ["H", 0.3333, 1.0, 0.3402], ["H", 0.1667, 0.1667, 0.3402], ["H", 0.3333, 0.5, 0.3402], ["H", 0.5, 0.8333, 0.3402], ["H", 0.6667, 0.6667, 0.3402], ["H", 0.6667, 0.1667, 0.3402], ["H", 0.8333, 0.5, 0.3402], ["H", 0.0, 0.8333, 0.3402], ["H", 1.0, 0.3333, 0.3402], ["Ga", 0.9996, 0.5027, 0.0007], ["Ga", 0.1668, 0.8368, 0.0021], ["Ga", 0.9976, 0.9979, 0.9967], ["Ga", 0.168, 0.3351, 0.0014], ["Ga", 0.3319, 0.6676, 1.0], ["Ga", 0.3348, 0.1703, 0.0037], ["Ga", 0.4997, 0.5019, 0.9984], ["Ga", 0.6654, 0.833, 0.9999], ["Ga", 0.4997, 0.0043, 0.0016], ["Ga", 0.669, 0.3356, 0.9997], ["Ga", 0.8287, 0.667, 0.9998], ["Ga", 0.8314, 0.1662, 0.9996], ["N", 0.166, 0.6691, 0.0141], ["N", 0.3348, 0.0033, 0.0155], ["N", 0.1622, 0.1644, 0.0136], ["N", 0.3356, 0.5026, 0.014], ["N", 0.4986, 0.8361, 0.013], ["N", 0.5049, 0.3393, 0.0138], ["N", 0.6634, 0.6655, 0.014], ["N", 0.8338, 0.0012, 0.0126], ["N", 0.6679, 0.1692, 0.0141], ["N", 0.8336, 0.5026, 0.0138], ["N", 0.9965, 0.8333, 0.013], ["N", 0.9985, 0.3334, 0.0131], ["Ga", 0.1667, 0.6669, 0.0553], ["Ga", 0.3338, 0.0002, 0.0562], ["Ga", 0.1646, 0.1655, 0.055], ["Ga", 0.3346, 0.5007, 0.0551], ["Ga", 0.4999, 0.8335, 0.0548], ["Ga", 0.502, 0.3356, 0.0551], ["Ga", 0.6659, 0.6659, 0.055], ["Ga", 0.8339, 0.0002, 0.0543], ["Ga", 0.6672, 0.1674, 0.0553], ["Ga", 0.8333, 0.5006, 0.055], ["Ga", 0.9988, 0.8335, 0.0547], ["Ga", 0.9994, 0.3331, 0.0549], ["N", 0.0, 0.5, 0.0688], ["N", 0.1667, 0.8333, 0.0688], ["N", 0.0, 0.0, 0.0688], ["N", 0.1667, 0.3333, 0.0688], ["N", 0.3333, 0.6667, 0.0688], ["N", 0.3333, 0.1667, 0.0688], ["N", 0.5, 0.5, 0.0688], ["N", 0.6667, 0.8333, 0.0688], ["N", 0.5, 0.0, 0.0688], ["N", 0.6667, 0.3333, 0.0688], ["N", 0.8333, 0.6667, 0.0688], ["N", 0.8333, 0.1667, 0.0688], ["Ga", 0.0, 0.5, 0.1104], ["Ga", 0.1667, 0.8333, 0.1104], ["Ga", 0.0, 0.0, 0.1104], ["Ga", 0.1667, 0.3333, 0.1104], ["Ga", 0.3333, 0.6667, 0.1104], ["Ga", 0.3333, 0.1667, 0.1104], ["Ga", 0.5, 0.5, 0.1104], ["Ga", 0.6667, 0.8333, 0.1104], ["Ga", 0.5, 0.0, 0.1104], ["Ga", 0.6667, 0.3333, 0.1104], ["Ga", 0.8333, 0.6667, 0.1104], ["Ga", 0.8333, 0.1667, 0.1104], ["N", 0.1667, 0.6667, 0.124], ["N", 0.3333, 1.0, 0.124], ["N", 0.1667, 0.1667, 0.124], ["N", 0.3333, 0.5, 0.124], ["N", 0.5, 0.8333, 0.124], ["N", 0.5, 0.3333, 0.124], ["N", 0.6667, 0.6667, 0.124], ["N", 0.8333, 1.0, 0.124], ["N", 0.6667, 0.1667, 0.124], ["N", 0.8333, 0.5, 0.124], ["N", 0.0, 0.8333, 0.124], ["N", 1.0, 0.3333, 0.124], ["Ga", 0.1667, 0.6667, 0.1656], ["Ga", 0.3333, 1.0, 0.1656], ["Ga", 0.1667, 0.1667, 0.1656], ["Ga", 0.3333, 0.5, 0.1656], ["Ga", 0.5, 0.8333, 0.1656], ["Ga", 0.5, 0.3333, 0.1656], ["Ga", 0.6667, 0.6667, 0.1656], ["Ga", 0.8333, 1.0, 0.1656], ["Ga", 0.6667, 0.1667, 0.1656], ["Ga", 0.8333, 0.5, 0.1656], ["Ga", 0.0, 0.8333, 0.1656], ["Ga", 1.0, 0.3333, 0.1656], ["N", 0.0, 0.5, 0.1792], ["N", 0.1667, 0.8333, 0.1792], ["N", 0.0, 0.0, 0.1792], ["N", 0.1667, 0.3333, 0.1792], ["N", 0.3333, 0.6667, 0.1792], ["N", 0.3333, 0.1667, 0.1792], ["N", 0.5, 0.5, 0.1792], ["N", 0.6667, 0.8333, 0.1792], ["N", 0.5, 0.0, 0.1792], ["N", 0.6667, 0.3333, 0.1792], ["N", 0.8333, 0.6667, 0.1792], ["N", 0.8333, 0.1667, 0.1792], ["Ga", 0.0, 0.5, 0.2207], ["Ga", 0.1667, 0.8333, 0.2207], ["Ga", 0.0, 0.0, 0.2207], ["Ga", 0.1667, 0.3333, 0.2207], ["Ga", 0.3333, 0.6667, 0.2207], ["Ga", 0.3333, 0.1667, 0.2207], ["Ga", 0.5, 0.5, 0.2207], ["Ga", 0.6667, 0.8333, 0.2207], ["Ga", 0.5, 0.0, 0.2207], ["Ga", 0.6667, 0.3333, 0.2207], ["Ga", 0.8333, 0.6667, 0.2207], ["Ga", 0.8333, 0.1667, 0.2207], ["N", 0.1667, 0.6667, 0.2343], ["N", 0.3333, 1.0, 0.2343], ["N", 0.1667, 0.1667, 0.2343], ["N", 0.3333, 0.5, 0.2343], ["N", 0.5, 0.8333, 0.2343], ["N", 0.5, 0.3333, 0.2343], ["N", 0.6667, 0.6667, 0.2343], ["N", 0.8333, 1.0, 0.2343], ["N", 0.6667, 0.1667, 0.2343], ["N", 0.8333, 0.5, 0.2343], ["N", 0.0, 0.8333, 0.2343], ["N", 1.0, 0.3333, 0.2343], ["H", 0.3333, 1.0, 0.256], ["H", 0.1667, 0.1667, 0.256], ["H", 0.3333, 0.5, 0.256], ["H", 0.5, 0.8333, 0.256], ["H", 0.6667, 0.6667, 0.256], ["H", 0.6667, 0.1667, 0.256], ["H", 0.8333, 0.5, 0.256], ["H", 0.0, 0.8333, 0.256], ["H", 1.0, 0.3333, 0.256], ["O", 0.2108, 0.1077, 0.6903], ["Zr", 0.8359, 0.826, 0.6628], ["O", 0.544, 0.1117, 0.798], ["O", 0.2545, 0.6495, 0.9036], ["O", 0.0924, 0.4056, 0.792], ["O", 0.3766, 0.3865, 0.7323], ["O", 0.2156, 0.0849, 0.9208], ["O", 0.1369, 0.3292, 0.6333], ["O", 0.6931, 0.8562, 0.6364], ["O", 0.8802, 0.9717, 0.844], ["O", 0.8824, 0.2947, 0.7381], ["O", 0.5972, 0.8795, 0.7941], ["O", 0.7931, 0.2101, 0.7897], ["Nb", 0.663, 0.1567, 0.937], ["O", 0.9981, 0.7424, 0.919], ["Zr", 0.9945, 0.9306, 0.9185], ["O", 0.287, 0.6135, 0.7461], ["O", 0.67, 0.4336, 0.7434], ["Zr", 0.5652, 0.32, 0.8874], ["O", 0.2387, 0.9697, 0.8267], ["O", 0.3483, 0.1904, 0.965], ["Zr", 0.6529, 0.6839, 0.9327], ["O", 0.5062, 0.1929, 0.8507], ["O", 0.6731, 0.3402, 0.6327], ["Zr", 0.2295, 0.4517, 0.7187], ["Zr", 0.4268, 0.987, 0.8337], ["Zr", 0.6953, 0.4704, 0.6608], ["O", 0.6523, 0.8016, 0.9624], ["O", 0.5231, 0.9962, 0.6339], ["O", 0.9972, 0.5032, 0.9613], ["O", 0.2333, 0.8337, 0.7131], ["Nb", 0.1199, 0.52, 0.8255], ["Nb", 0.1886, 0.2789, 0.8763], ["O", 0.6752, 0.5106, 0.9112], ["Nb", 0.6299, 0.0404, 0.7719], ["O", 0.1103, 0.4784, 0.6921], ["O", 0.7881, 0.7147, 0.7698], ["Zr", 0.1529, 0.8295, 0.7939], ["O", 0.9935, 0.9907, 0.6369], ["Nb", 0.4521, 0.5651, 0.6627], ["O", 0.3372, 0.8369, 0.864], ["Zr", 0.6981, 0.2764, 0.8235], ["O", 0.7951, 0.1542, 0.96], ["Nb", 0.9028, 0.3862, 0.8757], ["O", 0.3236, 0.893, 0.9137], ["O", 0.2016, 0.1805, 0.8427], ["O", 0.4845, 0.4877, 0.9578], ["Zr", 0.7578, 0.0079, 0.8697], ["O", 0.5696, 0.8312, 0.8669], ["Zr", 0.4208, 0.7033, 0.7822], ["O", 0.8866, 0.2167, 0.8839], ["Zr", 0.3252, 0.3221, 0.9384], ["O", 0.5152, 0.4814, 0.6345], ["O", 0.5545, 0.314, 0.6924], ["Zr", 0.729, 0.3094, 0.7198], ["O", 0.3423, 0.8493, 0.7961], ["O", 0.6976, 0.3376, 0.9606], ["O", 0.1847, 0.3496, 0.9623], ["O", 0.0733, 0.8815, 0.8724], ["Nb", 0.3834, 0.7951, 0.7144], ["O", 0.7943, 0.8508, 0.9071], ["O", 0.6651, 0.087, 0.8452], ["O", 0.9967, 0.495, 0.6343], ["Zr", 0.9605, 0.3608, 0.664], ["Nb", 0.4505, 0.8095, 0.8966], ["O", 0.8319, 0.1743, 0.6357], ["Nb", 0.9727, 0.2452, 0.7734], ["O", 0.3864, 0.6412, 0.6358], ["O", 0.7875, 0.9459, 0.6876], ["O", 0.1997, 0.8871, 0.9645], ["O", 0.083, 0.8694, 0.7562], ["O", 0.674, 0.4363, 0.8036], ["Zr", 0.1343, 0.735, 0.8899], ["O", 0.1456, 0.3974, 0.8562], ["O", 0.9998, 0.8813, 0.8078], ["Zr", 0.8947, 0.1189, 0.7138], ["O", 0.5012, 0.0433, 0.9621], ["Zr", 0.9247, 0.9254, 0.7697], ["O", 0.997, 0.5152, 0.908], ["O", 0.8313, 0.4412, 0.6846], ["O", 0.0578, 0.5862, 0.8587], ["O", 0.381, 0.3305, 0.8918], ["O", 0.5025, 0.571, 0.779], ["Nb", 0.3225, 0.021, 0.9398], ["O", 0.6423, 0.6358, 0.677], ["O", 0.3011, 0.6482, 0.9619], ["O", 0.7966, 0.6408, 0.9608], ["O", 0.0294, 0.2159, 0.6829], ["Nb", 0.1324, 0.9394, 0.7165], ["O", 0.9952, 0.839, 0.6889], ["Nb", 0.3798, 0.2539, 0.7104], ["O", 0.3058, 0.1742, 0.6337], ["O", 0.7709, 0.1813, 0.6892], ["O", 0.9857, 0.9796, 0.958], ["O", 0.6013, 0.126, 0.7398], ["O", 0.1944, 0.3705, 0.912], ["Zr", 0.8364, 0.5153, 0.9356], ["O", 0.9962, 0.0011, 0.7298], ["O", 0.4959, 0.1796, 0.9187], ["O", 0.0086, 0.1141, 0.7903], ["Zr", 0.1621, 0.5113, 0.9376], ["O", 0.5068, 0.9202, 0.6901], ["O", 0.4907, 0.6798, 0.9129], ["Zr", 0.1558, 0.1823, 0.654], ["O", 0.0663, 0.6314, 0.8037], ["O", 0.7514, 0.3155, 0.9095], ["Nb", 0.0613, 0.9905, 0.8434], ["O", 0.0866, 0.2705, 0.7398], ["O", 0.804, 0.0318, 0.7551], ["Nb", 0.6481, 0.5308, 0.7738], ["O", 0.6139, 0.0007, 0.91], ["O", 0.9096, 0.3581, 0.8343], ["O", 0.7467, 0.402, 0.8616], ["O", 0.8225, 0.66, 0.637], ["O", 0.3211, 0.1023, 0.7341], ["O", 0.3975, 0.6417, 0.6962], ["O", 0.3254, 0.3829, 0.6793], ["Zr", 0.6696, 0.014, 0.659], ["O", 0.4925, 0.8612, 0.7473], ["O", 0.0419, 0.1002, 0.8866], ["O", 0.309, 0.6151, 0.8184]]}, "definitions": "The barrier for holes is the channel's valence edge less the insulator's, and that for electrons is the insulator's conduction edge less the channel's. By our own rule, the glass's valence edge passes over one filled level for every 20 anions, which in oxides usually puts it 0.2 to 0.7 eV under the highest, and with nitrogen can put it further. Its conduction edge passes over up to as many empty levels that are spread over fewer than ten atoms.", "run_times": ["r²SCAN and HSE06 on the channel's crystal (4 atoms): 11 s on 16 vCPUs (Intel Xeon).", "melt, quench and vibrations of the glass with PET-MAD, 6 runs (96 atoms): 1,374 to 2,342 s each on 4 vCPUs (AMD EPYC).", "r²SCAN relaxation of the glass in the DFT code, 6 runs (96 atoms): 196 to 757 s each on 16 vCPUs (Intel Xeon).", "levels of the glass in the DFT code, once with HSE06 and twice with dielectric-dependent PBE0, 6 runs (96 atoms): 239 to 352 s each on 16 vCPUs (AMD EPYC, Intel Xeon).", "melt and quench of the insulator on the channel with PET-MAD, 10 runs (289 atoms): 1,185 to 1,449 s each on 16 vCPUs (AMD EPYC).", "r²SCAN relaxation of the stack in the DFT code, 10 runs (379 atoms): 401 to 1,022 s each on 16 vCPUs (Intel Xeon)."]}